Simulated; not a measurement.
{"material": "P6₄22 TaSi₂(10-10) on I4/mmm HfH₂(112)", "family": "joints between two conductors", "design": {"substrate": "HfH2", "film": "TaSi2", "fit": 1}, "method": "One abrupt interface between two stoichiometric slabs in vacuum, at 0 K, with the film strained to the substrate. Indices are on the axes of each space group's standard setting. Each crystal was relaxed beforehand in r²SCAN+rVV10 in VASP. The learned potential PET-MAD ranked its faces and endings, and with D3 chose the arrangement, and but for magnetic metals and some other magnets set the film's thinning and inner displacements and each slab's far face, which DFT holds as they are. r²SCAN+rVV10 in our DFT code (PAW, 480 eV, dipole correction) relaxed up to 6 Å on each side of the interface, and the same atoms of each slab alone, for up to three pairs of endings. The values are those of the pair with the highest work of separation less the cost of its two cuts, which is the potential's less what the bare slabs gain in DFT.", "check_against_measurements": {"summary": "The works were compared with published values for 30 pairs. The 6 pairs of solid elements, whose values rest on estimated surface energies, were 0.27 J/m² off (root mean square), but the 24 of a metal on a carbide, nitride or boride, mostly measured as liquid drops and then raised by 28% (the median by which the solid metals' calculated surface energies exceed their liquids' measured surface tensions), were 1.3 J/m² too high on average, and their differences hardly beat predicting none (1.15 against 1.26 J/m²). The work functions of 41 faces, nearly all of elements, were 0.31 eV off, and 0.11 eV too low on average. Works between other compounds, and the distance, are unchecked. About a fifth of the library was added after this comparison: most of its magnets, ordered alloys and semimetals, every crystal of over 24 atoms, and those with Pr, Nd or a noble gas.", "properties": {"work of separation": {"bar": "missed, with an error in a change of 1.18 J/m², against a bar of 0.45 and 1.44 for predicting no change", "least_change_taken_as_resolved": "1.45 J/m²"}, "contact potential": {"bar": "missed, with an error in a change of 0.41 eV, against a bar of 0.30 and 0.82 for predicting no change", "least_change_taken_as_resolved": "0.45 eV"}}}, "warnings": ["Nothing tests how far the two crystals would react in time, or whether this interface could be grown. Other faces, endings or oxygen contents can give very different values."], "substrate": {"formula": "HfH2", "space_group": "I4/mmm", "lattice_lengths_A": [3.45, 3.45, 4.309], "face": "(112)", "cells_in_the_ending": 1, "outer_planes_before_relaxing": "HfH₂, HfH₂ at 1.6 Å", "on_the_relaxed_bare_face": "each element's outermost atom lies at a depth of 0.0 Å for H and 0.4 Å for Hf", "bare_work_function_eV": 3.4}, "film": {"formula": "TaSi2", "space_group": "P6_422", "lattice_lengths_A": [4.767, 4.767, 6.553], "face": "(10-10)", "cells_in_the_ending": 1, "outer_planes_before_relaxing": "Ta, Si₂ at 0.7 Å, Si at 1.3 Å, Ta₂ at 2.1 Å", "on_the_relaxed_bare_face": "each element's outermost atom lies at a depth of 0.0 Å for Ta and 0.3 Å for Si", "note": "The lattice lengths are the unstrained crystal's, and the bare levels the strained film's.", "bare_work_function_eV": 3.87}, "fit": "1 cell of TaSi₂(10-10) on 2 of HfH₂(112), with [1-210] along [1-10], in 31.8 Å² and 69 atoms; the film is strained by +2.4% and −0.7% in the plane and +0.0% along its normal", "values": {"work_of_separation_J_per_m2": 3.5, "shortest_distance_across_A": 1.93, "contact_potential_eV": 0.48}, "standard_errors": {}, "definitions": {"work_of_separation_J_per_m2": "The energy to part the interface into two relaxed slabs, with the film still strained.", "shortest_distance_across_A": "The shortest distance between an atom of the substrate and one of the film.", "contact_potential_eV": "The film's work function less the substrate's, on the bare faces that join."}, "search": ["the learned potential PET-MAD, with D3's dispersion, relaxed 32 placings of 2 pairs of endings, and has a work of separation of 3.97 J/m² for this one", "HfH₂ ends, before relaxing and in one cell of its face, in HfH₂, HfH₂ at 1.6 Å", "TaSi₂ ends, before relaxing and in one cell of its face, in Ta, Si₂ at 0.7 Å, Si at 1.3 Å, Ta₂ at 2.1 Å", "TaSi₂ is chiral, and the search may have laid it in either hand"], "other_endings": ["in the same DFT with TaSi₂ ending in Si₂, Si at 0.7 Å, Ta₂ at 1.4 Å, Si at 2.2 Å, which ranks 0.64 J/m² behind: contact potential +1.06 eV and work of separation 2.86 J/m², with a bare work function of 4.46 eV for TaSi₂ and Si–H nearest across (its joined cell's furthest atom, of Hf, moved 0.72 Å)"], "bonding": "shortest distance across 1.93 Å (Ta–H, the film's atom first); contacts within 1.17 times their covalent radii and 0.7 Å of both atoms' shortest: Ta–H 6.3 per nm² at 1.93–1.97 Å, Si–Hf 12.6 per nm² at 2.55–3.08 Å", "structure": {"cell_A": [[0.0, 4.879, 0.0], [-6.51, 0.0, 0.0], [0.0, 0.0, 35.84]], "symbols": "Hf H H Hf H H Hf H H Hf H H Hf H H Hf H H Hf H H Hf H H Hf H H Hf H H Hf H H Hf H H Hf H H Hf H H Si Si Si Ta Ta Si Si Si Ta Si Si Si Ta Ta Si Si Si Ta Si Si Si Ta Ta Si Si Si Ta", "substrate_atoms": 42, "positions_from_the_learned_potential_A": [[-2.14, 4.87, 7.06], [-0.55, 1.19, 6.65], [-0.54, 3.68, 6.65], [-0.72, 2.44, 8.32], [-2.34, 3.59, 8.47], [-2.34, 1.29, 8.47], [-2.49, 0.0, 10.05], [-0.87, 1.25, 10.01], [-0.87, 3.63, 10.02], [-1.02, 2.44, 11.64], [-2.65, 3.66, 11.64], [-2.65, 1.22, 11.64], [-2.79, 4.88, 13.26], [-1.16, 1.21, 13.25], [-1.15, 3.67, 13.26], [-1.28, 2.44, 14.89], [-2.89, 3.66, 14.88], [-2.9, 1.19, 14.93], [-2.96, 4.84, 16.61], [-1.36, 1.2, 16.49], [-1.33, 3.7, 16.43], [-5.39, 4.87, 7.06], [-3.8, 1.19, 6.65], [-3.8, 3.68, 6.65], [-3.97, 2.44, 8.32], [-5.59, 3.59, 8.47], [-5.59, 1.29, 8.47], [-5.74, 0.0, 10.05], [-4.12, 1.25, 10.01], [-4.12, 3.63, 10.02], [-4.28, 2.44, 11.64], [-5.91, 3.66, 11.64], [-5.91, 1.22, 11.64], [-6.04, 4.88, 13.26], [-4.41, 1.21, 13.26], [-4.41, 3.67, 13.25], [-4.52, 2.44, 14.87], [-6.14, 3.69, 14.89], [-6.15, 1.23, 14.86], [-6.23, 0.06, 16.57], [-4.59, 1.29, 16.49], [-4.61, 3.65, 16.46], [-2.85, 1.12, 29.19], [-0.24, 3.92, 29.19], [-4.81, 2.52, 28.79], [-2.64, 3.69, 28.06], [-0.46, 1.36, 28.06], [-4.81, 0.08, 27.44], [-0.48, 3.82, 26.63], [-2.62, 1.22, 26.63], [-4.81, 2.52, 26.01], [-2.66, 3.8, 25.36], [-0.45, 1.24, 25.36], [-4.8, 0.08, 24.74], [-2.65, 1.3, 23.98], [-0.46, 3.74, 23.98], [-4.81, 2.52, 23.27], [-0.46, 1.37, 22.59], [-2.64, 3.67, 22.61], [-4.81, 0.08, 21.94], [-2.62, 1.36, 21.3], [-0.48, 3.69, 21.28], [-4.82, 2.52, 20.7], [-2.71, 3.75, 19.94], [-0.4, 1.29, 19.9], [-4.79, 0.07, 19.04], [-0.57, 3.59, 18.61], [-2.63, 1.44, 18.71], [-4.82, 2.51, 17.99]], "relaxed_positions_A": [[-2.14, 4.87, 7.06], [-0.55, 1.19, 6.65], [-0.54, 3.68, 6.65], [-0.72, 2.44, 8.32], [-2.34, 3.59, 8.47], [-2.34, 1.29, 8.47], [-2.49, 0.0, 10.05], [-0.87, 1.25, 10.01], [-0.87, 3.63, 10.02], [-1.02, 2.44, 11.64], [-2.65, 3.66, 11.64], [-2.65, 1.22, 11.64], [-2.81, 4.88, 13.28], [-1.16, 1.21, 13.27], [-1.16, 3.66, 13.27], [-1.27, 2.44, 14.91], [-2.88, 3.67, 14.93], [-2.88, 1.19, 14.97], [-2.83, 4.82, 16.83], [-1.3, 1.2, 16.52], [-1.27, 3.68, 16.42], [-5.39, 4.87, 7.06], [-3.8, 1.19, 6.65], [-3.8, 3.68, 6.65], [-3.97, 2.44, 8.32], [-5.59, 3.59, 8.47], [-5.59, 1.29, 8.47], [-5.74, 0.0, 10.05], [-4.12, 1.25, 10.01], [-4.12, 3.63, 10.02], [-4.28, 2.44, 11.64], [-5.91, 3.66, 11.64], [-5.91, 1.22, 11.64], [-6.06, 4.89, 13.24], [-4.42, 1.22, 13.29], [-4.42, 3.67, 13.29], [-4.5, 2.45, 14.93], [-6.11, 3.69, 14.88], [-6.12, 1.21, 14.87], [-6.2, 0.04, 16.59], [-4.53, 1.26, 16.55], [-4.53, 3.67, 16.52], [-2.96, 1.15, 29.35], [-0.36, 3.95, 29.36], [-4.92, 2.55, 28.95], [-2.75, 3.71, 28.22], [-0.58, 1.38, 28.22], [-4.92, 0.1, 27.61], [-0.6, 3.84, 26.79], [-2.73, 1.25, 26.79], [-4.92, 2.55, 26.17], [-2.77, 3.82, 25.52], [-0.56, 1.27, 25.52], [-4.92, 0.11, 24.9], [-2.76, 1.33, 24.14], [-0.57, 3.77, 24.15], [-4.92, 2.54, 23.4], [-0.58, 1.4, 22.72], [-2.75, 3.71, 22.74], [-4.93, 0.11, 22.09], [-2.76, 1.4, 21.42], [-0.58, 3.7, 21.39], [-4.94, 2.55, 20.81], [-2.82, 3.79, 20.05], [-0.53, 1.32, 19.97], [-4.91, 0.09, 19.1], [-0.68, 3.69, 18.69], [-2.79, 1.51, 18.85], [-4.93, 2.51, 18.01]], "largest_force_eV_per_A": 0.059}, "run_times": ["structure search with the learned potential PET-MAD and D3 (69 atoms): 125 s on 16 vCPUs (AMD EPYC).", "r²SCAN+rVV10 relaxation of a slab in our DFT code, 5 runs (27 to 69 atoms): 52 to 297 s each on 16 vCPUs (Intel Xeon).", "r²SCAN+rVV10 single point of a slab in our DFT code, 5 runs (27 to 69 atoms): 33 to 194 s each on 16 vCPUs (Intel Xeon)."]}